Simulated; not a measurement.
{"property": "core-level binding energies and their shifts (XPS)", "surface": "hydroxylated monoclinic ZrO₂(-111), with 4.5 bridging OH per nm²", "species": "CCTBA (dicobalt hexacarbonyl tert-butylacetylene), adsorbed whole. 1 of its O is bonded to 1 Zr of the surface. It accepts 2 hydrogen bonds.", "structure_from": "r²SCAN+rVV10 in our DFT code relaxed it, after a search with a learned potential. It's the lowest structure found in which the adsorbate stays whole, but the search also met a lower product of a reaction. In that functional it lies at -1.22 eV from the clean slab and the free adsorbate.", "series": ["Core levels after adsorption of CCTBA on hydroxylated crystalline oxides, changing the oxide", "Core levels after adsorption of CCTBA on monoclinic ZrO₂(-111), changing how the surface is ended"], "slab": "The slab was cut from the bulk crystal, with 3 trilayers, of which the lowest is held. Water was split on it, at places that were sought with the learned potential PET-MAD and ranked in r²SCAN+rVV10. Its back has the same ending, which is held too. Here its cell has 22 H, 84 O, 36 Zr, 12 C and 2 Co in all, on 1.33 nm², which makes 0.75 of the added species per nm². Every OH bridges two Zr, whereas half of those on the like face of HfO₂ are terminal, so the two differ in their sites as well as their cation.", "definition": "A binding energy is the energy that takes one electron out of that atom's core shell, with the other electrons relaxed and the nuclei held, as in the main line of an X-ray photoelectron spectrum (XPS). It counts from the clean face's vacuum level, with the substrate's own lines held where they are on the clean face, as spectra are aligned in practice. A measured spectrum counts from the sample's Fermi level, and so lies several eV lower, so it's the distances between the lines here, the substrate's included, that compare with one. A shift is this line less the other, so that a positive one is a higher binding energy. Its initial-state part is the change in the depth of the shell's Kohn–Sham level without a hole, and its final-state part is the rest, which is negative where the hole is better screened. Satellites, multiplets and vibrations are left out.", "method": "Plane-wave PAW DFT in VASP 6.6.1, in r²SCAN, HSE06 and PBEsol, all on that one structure, with a cutoff of 450 eV, real-space projectors, Gaussian smearing of 0.05 eV, the Γ point, and the Coulomb kernel cut off across the vacuum. The PAW files are H, O, Zr_sv, C and Co. Each energy is the difference of two self-consistent total energies, with and without the hole (ΔSCF). The hole is spherical and has no spin, and the rest of the core is frozen. The runs have no spin. The electron leaves the slab. Our own classical correction turns the thin slab, with a hole in every cell, into a thick solid with one hole. It treats the hole as a charge in a layered dielectric (after Komsa and Pasquarello, Phys. Rev. Lett. 110, 095505, 2013), whose permittivity is the slab's own answer to a field in r²SCAN. With a hole the bands' fillings are held, with few or no empty bands, so VASP's warnings of too few bands and of their order are expected. The energy is minimised until a step gains under 3 meV, or for at most 16 steps (twice, if those still gain over 30), in PBEsol from the ground state's orbitals, and then in each other functional from the last one's. That aims at the state which grows out of the ground state, though where the hole pulls an empty level down, electrons can drift into it. Charges are Bader's, from critic2, and count the hole's own. They're only a rough guide to a shift, since a hole makes its atom's basin swell, and the border between two atoms of one element moves easily. So a species' gain of Bader electrons overstates what the hole draws from the slab, most of all where its atom is bonded to the surface. A bond here is a distance within about 0.4 Å of the sum of two covalent radii.", "scale": "The calculation gives only differences, so each functional is made to match one measured line of each element, which no shift depends on: Co 2p3/2 at 778.06 eV from the Fermi level in CoTe₂ (as given by Shelke et al., 2025), with HSE06 made to match r²SCAN on CoCp(CO)2 gas instead; O 1s at 539.9 eV in H2O gas (as given by Ozaki et al., 2016); C 1s at 290.84 eV in CH4 gas (as given by Wang and Chong, 2025); Zr 3d5/2 at 178.8 eV from the Fermi level in zirconium (as given by the X-Ray Data Booklet), with HSE06 made to match r²SCAN on ZrCl4 gas instead. ", "known_errors": "Our lab check was on OH, water and small molecules on oxides, half of them on TiO₂. r²SCAN missed 14 measured shifts between two lines of one element in one sample by 0.30 eV on average, or 11% of their mean size (HSE06 by 0.31 eV and PBEsol by 0.29 eV), and by 1.1 at most, and had the right sign in 14 of the 14 of 0.2 eV or more. It missed 4 distances between lines of unlike elements by 0.34 eV on average, or 0.16% (HSE06 by 0.26 eV and PBEsol by 0.53 eV), and by 0.5 at most. That met our own marks. It had no case like this one, with such a species on this sort of substrate, so these values' errors may be larger. A transition metal's own line in a compound is less sure: r²SCAN missed 6 measured shifts of Ti, Cr, Fe and Co between gases by 0.45 eV on average, or 18% (HSE06 by 0.30 eV). The scale of Co and Zr is set in a metallic crystal, and carries over to other materials less well. On such scales r²SCAN's binding energies of gases were off from measurements by -0.1 to +0.1 eV for Sn, -1.2 to -0.3 eV for Ti, -1.1 to -0.3 eV for Cr, +0.3 to +0.4 eV for Fe and +0.2 to +0.9 eV for Co (at most 0.3%), and no other element was tested. A distance between such a line and another element's has that error too, and shifts between like compounds should be surer. On the molecules by which we chose the PAW files, r²SCAN's shifts differed on average from those of all-electron PySCF, whose whole core relaxes, by 0.04 eV for Co (5%; 2 molecules; 0.17 eV in the final-state part alone), 0.03 eV for O (2%; 8 molecules; 0.05 eV in the final-state part alone), 0.05 eV for C (1%; 10 molecules; 0.03 eV in the final-state part alone) and 0.05 eV for Zr (2%; 4 molecules; 0.05 eV in the final-state part alone). In tests on a few insulators and semiconductors, a line moved by 0.03 eV on average and 0.16 at most with the holes twice as far apart, at the same coverage (21 holes, in PBEsol); by 0.03 eV on average and 0.10 at most with a thicker slab (9 holes, in PBEsol); by 0.01 eV on average and 0.08 at most with a finer k-mesh (15 holes, in PBEsol); by 0.03 eV on average and 0.13 at most with a cutoff of 600 eV and exact projectors (9 holes, in r²SCAN). Between our thin slabs of one compound, the distance of the substrate's own lines from each other varies by up to about 0.4 eV (0.7 in SrTiO₃). No shift of a surface species from a free molecule was checked against measurements, and such a one also has the error of the face's vacuum level. The lines are for this coverage, and include the field of the species in the other cells. In three PBEsol tests outside metals, a quarter of the coverage moved a line by 0.14 to 0.37 eV, or 14 to 27% of the species' change to the vacuum level. A line also depends on its structure: bonds 0.02 Å shorter moved one molecule's Hf 4f by 0.22 eV.", "substrate": {"about": "Its own lines are of a hole on one atom near the clean slab's middle, which is only 5 Å under its outermost atoms, moved by their initial-state shifts to the mean of that element's atoms there.", "binding_energy_eV": {"Zr 3d5/2": {"r²SCAN": 186.1, "HSE06": 186.12, "PBEsol": 185.78}, "O 1s": {"r²SCAN": 534.66, "HSE06": 534.63, "PBEsol": 534.83}}, "standard_deviation_of_those_atoms'_levels_in_r²SCAN_eV": {"Zr": 0.05, "O": 0.22}, "electronic_permittivity_in_the_slab's_middle_in_r²SCAN": 4.9, "change_of_the_vacuum_level_from_the_clean_face's_in_r²SCAN_eV": -0.13}, "lines": [{"line": "Co 2p3/2", "atom": "Co1", "which_is": "Co in CCTBA, bonded to 5 C and Co", "atoms_like_it_with_itself": 2, "bond_lengths_ang": {"C": [1.75, 1.78, 1.78, 1.94, 1.97], "Co": [2.45]}, "height_over_the_clean_face's_outermost_heavy_atom_ang": 3.1, "binding_energy_eV": {"r²SCAN": 786.23, "HSE06": 786.07, "PBEsol": 786.16}, "shifts": [{"from": "free CCTBA's Co bonded to 5 C and Co", "eV": {"r²SCAN": -0.63, "HSE06": -0.59, "PBEsol": -0.7}, "initial-state_part_in_r²SCAN_eV": 0.15, "final-state_part_in_r²SCAN_eV": -0.78}], "in_r²SCAN": {"bader_charge_without_and_with_the_hole_e": [0.55, 0.39], "species'_gain_of_bader_electrons_with_the_hole": 0.08, "range_of_the_like_atoms'_initial-state_shifts_from_this_one_eV": [0.0, 0.15], "correction_for_the_hole's_images_already_included_eV": 2.98}}, {"line": "O 1s", "atom": "O2", "which_is": "O in CCTBA, bonded to C, and to Zr of the surface", "atoms_like_it_with_itself": 1, "bond_lengths_ang": {"C": [1.15], "surface Zr": [2.71]}, "height_over_the_clean_face's_outermost_heavy_atom_ang": 1.4, "binding_energy_eV": {"r²SCAN": 538.79, "HSE06": 538.77, "PBEsol": 538.77}, "shifts": [{"from": "the substrate's own line", "eV": {"r²SCAN": 4.13, "HSE06": 4.14, "PBEsol": 3.94}, "initial-state_part_in_r²SCAN_eV": 3.36, "final-state_part_in_r²SCAN_eV": 0.77}, {"from": "free CCTBA's O bonded to C", "eV": {"r²SCAN": -0.69, "HSE06": -0.7, "PBEsol": -0.74}, "initial-state_part_in_r²SCAN_eV": 0.35, "final-state_part_in_r²SCAN_eV": -1.04}], "in_r²SCAN": {"bader_charge_without_and_with_the_hole_e": [-1.19, -0.73], "species'_gain_of_bader_electrons_with_the_hole": 0.09, "correction_for_the_hole's_images_already_included_eV": 2.9}}, {"line": "C 1s", "atom": "C3", "which_is": "C in CCTBA, bonded to H, C and 2 Co", "atoms_like_it_with_itself": 1, "bond_lengths_ang": {"H": [1.08], "C": [1.34], "Co": [1.94, 1.96]}, "height_over_the_clean_face's_outermost_heavy_atom_ang": 1.8, "binding_energy_eV": {"r²SCAN": 289.33, "HSE06": 289.29, "PBEsol": 289.47}, "shifts": [{"from": "free CCTBA's C bonded to H, C and 2 Co", "eV": {"r²SCAN": -0.86, "HSE06": -0.82, "PBEsol": -0.91}, "initial-state_part_in_r²SCAN_eV": 0.08, "final-state_part_in_r²SCAN_eV": -0.94}], "in_r²SCAN": {"bader_charge_without_and_with_the_hole_e": [-0.26, -1.25], "species'_gain_of_bader_electrons_with_the_hole": 0.09, "correction_for_the_hole's_images_already_included_eV": 2.95}}, {"line": "O 1s", "atom": "O4", "which_is": "O in CCTBA, bonded to C", "atoms_like_it_with_itself": 5, "bond_lengths_ang": {"C": [1.15]}, "hydrogen_bonds": ["accepted from O, 2.17 Å from the H"], "height_over_the_clean_face's_outermost_heavy_atom_ang": 1.6, "binding_energy_eV": {"r²SCAN": 538.85, "HSE06": 538.88, "PBEsol": 538.8}, "shifts": [{"from": "the substrate's own line", "eV": {"r²SCAN": 4.19, "HSE06": 4.24, "PBEsol": 3.97}, "initial-state_part_in_r²SCAN_eV": 3.32, "final-state_part_in_r²SCAN_eV": 0.87}, {"from": "free CCTBA's O bonded to C", "eV": {"r²SCAN": -0.68, "HSE06": -0.64, "PBEsol": -0.75}, "initial-state_part_in_r²SCAN_eV": 0.26, "final-state_part_in_r²SCAN_eV": -0.94}], "in_r²SCAN": {"bader_charge_without_and_with_the_hole_e": [-1.18, -0.71], "species'_gain_of_bader_electrons_with_the_hole": 0.09, "range_of_the_like_atoms'_initial-state_shifts_from_this_one_eV": [-0.07, 0.14], "correction_for_the_hole's_images_already_included_eV": 2.92}}, {"line": "C 1s", "atom": "C5", "which_is": "C in CCTBA, bonded to O and Co", "atoms_like_it_with_itself": 6, "bond_lengths_ang": {"O": [1.15], "Co": [1.78]}, "height_over_the_clean_face's_outermost_heavy_atom_ang": 2.2, "doubt": "Its energy was slow to settle, probably as electrons drifted into a level that the hole pulls down. So every functional's value may include some or all of that transfer, and a measured line may be split, or lie higher. ", "binding_energy_eV": {"r²SCAN": 292.58, "HSE06": 293.0, "PBEsol": 292.54}, "shifts": [{"from": "free CCTBA's C bonded to O and Co", "eV": {"r²SCAN": -0.58, "HSE06": -0.51, "PBEsol": -0.63}, "initial-state_part_in_r²SCAN_eV": 0.36, "final-state_part_in_r²SCAN_eV": -0.94}], "in_r²SCAN": {"bader_charge_without_and_with_the_hole_e": [1.02, 0.47], "species'_gain_of_bader_electrons_with_the_hole": 0.1, "range_of_the_like_atoms'_initial-state_shifts_from_this_one_eV": [-0.11, 0.23], "correction_for_the_hole's_images_already_included_eV": 2.95}}, {"line": "C 1s", "atom": "C6", "which_is": "C in CCTBA, bonded to 2 C and 2 Co", "atoms_like_it_with_itself": 1, "bond_lengths_ang": {"C": [1.34, 1.5], "Co": [1.97, 1.97]}, "height_over_the_clean_face's_outermost_heavy_atom_ang": 3.1, "binding_energy_eV": {"r²SCAN": 289.64, "HSE06": 289.63, "PBEsol": 289.82}, "shifts": [{"from": "free CCTBA's C bonded to 2 C and 2 Co", "eV": {"r²SCAN": -0.69, "HSE06": -0.65, "PBEsol": -0.74}, "initial-state_part_in_r²SCAN_eV": 0.17, "final-state_part_in_r²SCAN_eV": -0.86}], "in_r²SCAN": {"bader_charge_without_and_with_the_hole_e": [-0.35, -1.2], "species'_gain_of_bader_electrons_with_the_hole": 0.09, "correction_for_the_hole's_images_already_included_eV": 2.98}}, {"line": "C 1s", "atom": "C7", "which_is": "C in CCTBA, bonded to 3 H and C", "atoms_like_it_with_itself": 3, "bond_lengths_ang": {"H": [1.09, 1.09, 1.09], "C": [1.54]}, "height_over_the_clean_face's_outermost_heavy_atom_ang": 3.5, "binding_energy_eV": {"r²SCAN": 289.7, "HSE06": 289.69, "PBEsol": 289.66}, "shifts": [{"from": "free CCTBA's C bonded to 3 H and C", "eV": {"r²SCAN": -0.84, "HSE06": -0.8, "PBEsol": -0.89}, "initial-state_part_in_r²SCAN_eV": -0.02, "final-state_part_in_r²SCAN_eV": -0.82}], "in_r²SCAN": {"bader_charge_without_and_with_the_hole_e": [-0.02, -1.11], "species'_gain_of_bader_electrons_with_the_hole": 0.07, "range_of_the_like_atoms'_initial-state_shifts_from_this_one_eV": [-0.01, 0.1], "correction_for_the_hole's_images_already_included_eV": 3.03}}, {"line": "C 1s", "atom": "C8", "which_is": "C in CCTBA, bonded to 4 C", "atoms_like_it_with_itself": 1, "bond_lengths_ang": {"C": [1.5, 1.53, 1.54, 1.54]}, "height_over_the_clean_face's_outermost_heavy_atom_ang": 3.8, "binding_energy_eV": {"r²SCAN": 290.55, "HSE06": 290.56, "PBEsol": 290.62}, "shifts": [{"from": "free CCTBA's C bonded to 4 C", "eV": {"r²SCAN": -0.64, "HSE06": -0.61, "PBEsol": -0.69}, "initial-state_part_in_r²SCAN_eV": 0.12, "final-state_part_in_r²SCAN_eV": -0.76}], "in_r²SCAN": {"bader_charge_without_and_with_the_hole_e": [0.14, -0.99], "species'_gain_of_bader_electrons_with_the_hole": 0.07, "correction_for_the_hole's_images_already_included_eV": 3.06}}, {"line": "Zr 3d5/2", "atom": "Zr9", "which_is": "surface Zr bonded to 7 O, and to O of the species", "atoms_like_it_with_itself": 1, "bond_lengths_ang": {"O": "2.08 to 2.42", "species O": [2.71]}, "height_over_the_clean_face's_outermost_heavy_atom_ang": -1.2, "binding_energy_eV": {"r²SCAN": 186.6, "HSE06": 186.66, "PBEsol": 186.24}, "shifts": [{"from": "the substrate's own line", "eV": {"r²SCAN": 0.49, "HSE06": 0.54, "PBEsol": 0.46}, "initial-state_part_in_r²SCAN_eV": 0.49, "final-state_part_in_r²SCAN_eV": 0.0}], "in_r²SCAN": {"bader_charge_without_and_with_the_hole_e": [2.69, 2.73], "correction_for_the_hole's_images_already_included_eV": 2.51}}], "agreement_of_the_functionals": {"shifts_whose_sign_they_agree_on": 11, "shifts_whose_sign_they_disagree_on": 0, "their_mean_span": "0.12 eV, or 9% of the shifts' mean size"}, "clean_face's_top_atoms'_binding_energies_in_r²SCAN_eV": ["O bonded to H and 2 Zr, 0.0 Å deep: 535.68", "O bonded to H and 2 Zr, 0.3 Å deep: 536.22", "Zr bonded to 7 O, 1.2 Å deep: 186.55", "O bonded to 3 Zr, 1.2 Å deep: 534.07", "Zr bonded to 6 O, 1.7 Å deep: 185.88", "O bonded to 4 Zr, 2.6 Å deep: 534.58", "Zr bonded to 7 O, 2.0 Å deep: 186.24", "O bonded to 3 Zr, 1.8 Å deep: 534.34", "O bonded to 3 Zr, 2.8 Å deep: 534.17"], "structure": {"about": "In Å, with z along the outward normal. The atoms with lines are numbered, and the rest of the species and the slab's nearest atoms follow.", "cell_ang": [[11.97, 0.0, 0.0], [-4.981, 11.115, 0.0], [0.0, 0.0, 26.0]], "atoms": ["Co1 0.00 0.00 0.00", "O2 -2.36 -2.69 -1.67", "C3 -1.04 1.03 -1.27", "O4 0.79 -2.40 -1.48", "C5 0.49 -1.45 -0.92", "C6 -1.27 1.50 -0.04", "C7 -2.85 3.34 0.38", "C8 -1.46 2.78 0.71", "Zr9 -2.57 -3.30 -4.31", "C -0.40 3.78 0.22", "C -1.32 2.59 2.22", "Co -2.41 -0.07 -0.41", "C -3.05 -0.35 1.23", "O -3.48 -0.52 2.27", "C -2.39 -1.65 -1.20", "C -3.79 0.64 -1.20", "O -4.71 1.09 -1.72", "C 1.52 0.86 -0.07", "O 2.53 1.40 -0.12", "C -0.04 -0.49 1.71", "O -0.09 -0.80 2.81", "H -2.96 4.33 0.82", "H -3.63 2.70 0.79", "H -3.00 3.43 -0.70", "H -0.51 3.95 -0.85", "H -0.51 4.73 0.74", "H 0.61 3.41 0.41", "H -2.04 1.85 2.59", "H -0.32 2.25 2.48", "H -1.51 3.53 2.74", "H -0.88 1.41 -2.27", "H -6.00 0.04 -2.85", "O -1.46 -3.99 -5.93", "O -4.19 -3.17 -5.73", "O -3.36 -5.31 -4.30", "H -0.31 -3.75 -2.78", "O -3.56 -1.36 -4.02", "O -0.14 3.18 -3.38", "O -0.80 -4.30 -3.40", "H 0.38 3.86 -2.93", "O -1.03 -1.62 -4.27", "H 1.38 0.82 -2.75", "O -4.65 -3.69 -3.11", "O -3.87 3.75 -3.10", "H -4.32 4.52 -2.73", "O -0.28 0.77 -4.83", "O -2.68 2.10 -4.30", "O -6.51 -0.58 -3.38", "O 1.82 0.04 -3.11", "H -5.13 -2.95 -2.72", "Zr -2.28 0.13 -4.75", "Zr -5.44 -4.74 -4.82", "O -6.69 2.08 -4.27", "Zr -4.76 2.67 -4.79", "Zr 0.30 -5.04 -5.12"]}, "run_times": ["the ground state of a slab in VASP, in PBEsol and then r²SCAN and then HSE06, with its answer to a field (156 atoms): 4,761 s on 16 vCPUs (AMD EPYC).", "a core hole of a slab in VASP, in PBEsol and then r²SCAN and then HSE06, 9 runs (156 atoms): 1,681 to 4,159 s each on 16 vCPUs (AMD EPYC, Intel Xeon)."]}